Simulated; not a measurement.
{"formula": "La2CoRhO6", "space_group": "P2_1/c", "property": "effective masses", "method": {"name": "r²SCAN+U without spin–orbit coupling or phonons, as the bare bands' conductivity masses, averaged over each edge's carriers at 300 K", "program": "The DFT code and BoltzTraP2 26.3.1", "known_error": "Our tests don't cover masses that fail their checks, or that are from a gap under 0.1 eV."}, "notes": ["Carrier masses, by BoltzTraP2 on the DFT code's bands in r²SCAN+U without spin–orbit coupling, whose gap is 0.05 eV. They are averaged over the carriers in all of a band edge's valleys at 300 K, with one relaxation time. Below, k is in the reciprocal axes of the conventional cell. The figures in these notes are only a guide, and aren't given as values.", "These masses can depend strongly on the U, and with the same U two codes differed by a quarter in one of our tests. Real carriers in such a crystal may hop as small polarons, which are left out.", "The remaining notes are on the crystal's structure and ground state.", "r²SCAN+U can choose the wrong magnetic order, or give one to a crystal that really has none."], "caution": "Some of these results are doubtful; see the notes after them.", "values": {"electron_mass_mₑ": null, "hole_mass_mₑ": null}, "structure": {"cell": {"a": 5.526, "b": 5.731, "c": 9.567, "beta": 124.93}, "sites": [["La", "4e", 0.2357, 0.0504, 0.7489], ["Co", "2a", 0, 0, 0], ["Rh", "2d", 0.5, 0, 0.5], ["O", "4e", 0.1632, 0.2029, 0.4548], ["O", "4e", 0.2616, 0.7078, 0.4581], ["O", "4e", 0.3345, 0.0224, 0.2534]], "relaxed_in": "r²SCAN+U (U = 2.3 eV on Co)", "starting_structure": "a calculated one from the Alexandria database"}, "ground_state": {"method": "r²SCAN+U", "program": "dft", "energy_above_hull_meV_per_atom": 0, "magnetic_order": "ferromagnetic"}, "notes_on_the_results": {"notes": ["Electrons, whose edge lies at the zone-boundary point k = (0.5, 0, 0): 1.25 mₑ at 5° from the normal to the ab plane, 2.15 at 5° from a and 2.20 along b, with a harmonic mean of 1.74. Their density-of-states mass, that of one band with both spins which would hold as many carriers as all their valleys do, is 1.14 mₑ. At the edge's own wavevector, the next band of its spin lies 0.19 eV higher. Among the states within 0.1 eV of the edge, that vertical distance falls to zero. The other spin's edge lies about 2.06 eV higher.", "Holes, whose edge lies at a point near k = (0.33, 0.02, 0.17): 4.08 mₑ along b, 6.90 at 16° from c and 10.9 at 16° from the normal to the bc plane, with a harmonic mean of 6.23. Their density-of-states mass, that of one band with both spins which would hold as many carriers as all their valleys do, is 9.85 mₑ. At the edge's own wavevector, the next band of its spin lies 0.16 eV lower. Among the states within 0.1 eV of the edge, that vertical distance falls to zero. The other spin's edge lies about 0.15 eV lower.", "With a gap under 0.1 eV the masses are unsure, since a slight error in the levels could close it, or change a light mass greatly.", "The remaining notes are on the crystal's structure and ground state.", "The crystal has moments on Rh, which has no U, and in our tests on such compounds so narrow a gap in r²SCAN+U was typically a seventh of HSE06's.", "The ground state leaves out spin–orbit coupling, which is strong on Rh, and can change or remove the moments, and with them the order and any gap."]}, "run_times": {"this_property": ["r²SCAN+U single point with band energies, 7 runs (20 atoms, 350 k-points, spin-polarised): from 47 s (bands at 1 k-point) to 3.1 min (bands at 97 k-points) on 16 vCPUs (Intel Xeon), summing to 11 min.", "BoltzTraP2, band interpolation and Boltzmann transport (20 atoms, 10 bands, 677 irreducible k-points): 30 s on 4 vCPUs (Intel Xeon).", "Together these used 3.1 vCPU-hours."]}}